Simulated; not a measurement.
{"defect": "a dangling bond on Si, backed by three O", "passivant": "F", "place": "4.3 Å into the amorphous SiO₂ from interface 2, Si(110) under SiO₂", "stack": "SiO₂ on Si(110)", "series": ["one dangling bond's passivants (at H127, a dangling bond on Si, backed by three O) in a stack of SiO₂ on Si(110), by the passivant", "F on the dangling bonds in a stack of SiO₂ on Si(110)", "F, at the dangling bond that H127 leaves in a stack of SiO₂ on Si(110), and in stacks of the same bonding, by the channel's share of Ge"], "model": "The clean cell has 231 atoms and is 10.9 × 11.5 Å in the plane. It repeats 19 Å of Si and 12 Å of amorphous SiO₂, with no vacuum. In the plane the Si has r²SCAN's lattice constant (a = 5.444 Å). The film is one small, fully bonded network of about 2.3 g/cm³, which stands in for the glass. The channel's atoms with one, two and three bonds to O number 10, 1 and 0 at interface 1, and 10, 0 and 0 at interface 2. The cell is one of 48 networks that were annealed by switching bonds under a model of springs, with six H atoms on chosen sorts of site. The learned potential PET-MAD relaxed the lowest, and r²SCAN chose among eight for a low energy, a clean gap, a small field in the channel and a usual density. The cell was aged until 47 anneals and pushes with PET-MAD proposed nothing that r²SCAN put 0.01 eV lower. r²SCAN then relaxed its atoms and its period. A real interface has many local structures, and this is only one.", "method": "Plane-wave PAW DFT in our DFT code, with waves that fade out about a cutoff of 510 eV and end at 561, the one k-point (¼, ¼, ¼) and 0.01 eV of Gaussian smearing. The meta-GGA r²SCAN and the screened hybrid HSE06 each relaxed all the atoms, at a fixed lattice. The learned potential PET-MAD, which knows no charge, relaxed 22 starts of the bare defect and 40 with the passivant, and proposed their forms. Rough neutral single points, and then the relaxed states' orbitals, suggested which charges could be stable with the Fermi level between about -1.6 and 2.7 eV on HSE06's scale below. No charge past ±4 was tried, nor past ±2 in a cell that differs from the clean one only by an O atom or an added H. r²SCAN relaxed the likeliest forms, and any that were built by rule, with the charge +1, 0 or −1 when bare and 0 with the passivant. In each charge that the passivated one held, it also relaxed any new form among the lowest two that another learned potential found from those forms and 32 or more distortions. For the passivated defect that search had two rounds, whose starts and forms are counted together, repeats included. The second had more and other distortions, and handed up to twice as many forms to r²SCAN. HSE06 relaxed the lowest of them, and further starts. Each charge's lowest state was then solved again with a free spin and a search for lower electronic states. A charge counts only if it stays at the defect, and its periodic images are removed by this study's own solution of Komsa and Pasquarello's model for layered dielectrics. The single points are only of the charges that HSE06 holds. So small a cell can't show a shallow level. A layer's band edges are calculated apart, in the same functional on a k-mesh, and lined up by the potential at its inner atoms. They are the bulk material's, and lack a thin layer's confinement, though a monolayer's are those of the lone sheet. A crystal's have r²SCAN's shift from spin–orbit coupling, which nothing else has, and a glass's lie in the tails of its bands. No energy has vibrations or temperature.", "known_errors": "Against 10 measured activation energies of H₂'s reaction with dangling bonds and of the H's loss, with zero-point terms, HSE06 was 0.35 eV off on average (16% of their size). That missed our marks, but beat predicting no change between like cases. The others' mean misses were: HISS 0.36 eV (17%), r²SCAN 0.39 eV (18%). At the Si and Ge of a channel, its barriers counted from H₂ in the gas were on average 0.33 eV too low (21%), and its energies to free an H atom 0.48 eV too high (18%). Some of the measured barriers count from H₂ dissolved in the oxide, which could move that first error by 0.1 eV (6%) either way. Those are all in Si, SiGe, SiC or SiO₂, and no other material's, passivant's or step's energy was checked. r²SCAN's anharmonic X–H stretches were on average 2.6% from 12 measured ones, some of them on free surfaces. That failed our check, as it did no better between like cases than predicting no change. Against 10 measured levels of dangling bonds at Si and SiC under SiO₂, HSE06 was 0.58 eV off on average (28% of the gap). That failed our check, as it did no better between like cases than predicting no change. On Si its +1/0 levels were on average 0.31 eV too low (28%), and its 0/−1 levels 0.13 eV too high (12%). On SiC those of a C adatom over a second-layer C, which may not be the measured centre, were 2.01 eV too high (62%). Against 46 measured levels of main-group defects in bulk crystals, placed in the middle of such stacks' channels, HSE06 gave a value for 43, and was 0.13 eV off on average (7% of the gap). That missed our marks, but beat predicting no change between like cases. Against 24 measured levels of transition metals placed likewise, HSE06 was 0.18 eV off on average (13% of the gap). That passed our check. Against 9 measured levels in insulators, which are less surely assigned, HSE06 gave a value for 7, and was 0.54 eV off on average (8% of the insulator's calculated gap), mostly too low. That missed our marks, but beat predicting no change between like cases. Against 36 measured valence offsets at insulators, HSE06 was 0.73 eV off on average (36% of their size), mostly too low. That missed our marks, but beat predicting no change between like cases. HSE06's isotropic hyperfine couplings were a median of 22% from 9 measured ones. That missed our marks, but beat predicting no change between like cases. This stack's HSE06 barrier for holes from Si into amorphous SiO₂, as a mean over its interfaces, is 0.91 eV (20%) under the median of 4 laboratories' measurements. This stack's HSE06 barrier for electrons from the valence edge of Si into amorphous SiO₂, as a mean over its interfaces, is 0.33 eV (8%) under the median of 2 laboratories' measurements. A 4×4 k-mesh moved r²SCAN's formation energies of seven defects by up to 0.03 eV (about 1%) in a stack on Si that is 12 Å wide, and a Si vacancy's by 0.18 eV (about 5%) in one of 11 Å. The search for forms had one round unless the method says two, and it can miss a lower one, above all in a glass. After one round, a harder search put some charge over 0.1 eV lower in r²SCAN in 18 of 70 random defects, by 0.55 eV on average (19% of those formation energies) and up to 1.3. After two, a third round did so in 8 of 50 others, by 0.47 eV on average (23% of those formation energies) and up to 1.0. A state with fewer than two unpaired electrons had our DFT code's light search for lower electronic states, and its standard one lowered none of 180 such states. In 139 defects, VASP's r²SCAN levels on the same structures differed by 0.02 eV on average (0.8% of the first layer's HSE06 gap). In 73 cases drawn at random, a wider search from another seed found a passivated form over 0.1 eV lower in r²SCAN for 21, by up to 3.44 eV (74% of its binding energy). In 69 cases, VASP's r²SCAN binding energy on the same structures differed by 0.03 eV on average (0.5%).", "notes": ["The stack was built round an H atom at this site, so a larger passivant may have less room than one that was there as the insulator grew.", "In each charge the search preferred forms in which the passivant stays as a cap on that atom. One with other bonds can be lower.", "The lone interstitial: In HSE06's charge −1 it brings the new bond Si138–F232.", "Bare: The defect may have further levels in its own layer's wider gap, since a charge whose orbital lies in the bands of Si can't be kept on it here.", "Bare: At a level outside the gap of Si, one of the two charges would in time give its carrier to those bands. It stays at the defect here, since this thin cell's gap is wider or its own atoms hold it.", "With the passivant: No other charge was run, as no form had an orbital at the defect that could take one in that range. This cell can't show a shallow level.", "With the passivant: The defect may have further levels in its own layer's wider gap, since a charge whose orbital lies in the bands of Si can't be kept on it here.", "Bare: In a separate study of the same states, a cell of twice the area moved HSE06's level +1/0 by -0.12 eV (10% of the gap). So the levels aren't converged to better than that."], "conventions": "Edges, levels and orbitals count from each functional's own valence edge of Si, where that layer comes nearest to the bare defect, though a lone interstitial inside that layer counts from the edge at its own place. A built-in field makes that edge vary with depth, which moves any energy that changes the charge. A binding energy is what it takes to remove the passivant, and a reaction energy is negative where passivation gives energy off. An energy at an edge or at mid-gap has the Fermi level there in Si, and each defect in its lowest held charge. Atoms keep their numbers in the clean stack, added ones follow those, and z runs across the layers. Each near atom is at its periodic image nearest the defect, so a bond may cross the cell's edge. An IAO charge is an atom's charge in our DFT code's intrinsic atomic orbitals.", "band_edges_eV": {"HSE06": {"Si": {"valence": 0.0, "conduction": 1.13}, "amorphous SiO₂": {"valence": -3.59, "conduction": 3.88}}, "HISS": {"Si": {"valence": 0.0, "conduction": 1.41}, "amorphous SiO₂": {"valence": -4.09, "conduction": 4.46}}, "TASK": {"Si": {"valence": 0.0, "conduction": 1.0}, "amorphous SiO₂": {"valence": -3.37, "conduction": 5.13}}, "r²SCAN": {"Si": {"valence": 0.0, "conduction": 0.76}, "amorphous SiO₂": {"valence": -3.01, "conduction": 3.35}}, "G₀W₀ from HSE06, in the bulk crystal, on HSE06's scale, with no like correction to the defect's levels": {"known_error": "G₀W₀'s edges aren't shown to be better than the hybrids'. It has no vertex terms or vibrations, its gap of Si is 1.41 eV, or 26% over the 1.12 measured at room temperature, and a start from r²SCAN made seven crystals' gaps 6 to 15% narrower.", "Si": {"valence": -0.55, "conduction": 0.86}}}, "binding_energy_eV": {"against a free F atom": {"with both in charge 0": {"HSE06": 6.91, "HISS": 7.07, "r²SCAN": 7.04}, "at the valence edge": {"HSE06": 6.06, "HISS": 5.99, "r²SCAN": 6.5}, "at mid-gap": {"HSE06": 6.63, "HISS": 6.69, "r²SCAN": 6.88}, "at the conduction edge": {"HSE06": 6.91, "HISS": 7.07, "r²SCAN": 7.04}}, "against interstitial F, as found at one place 5.9 Å into the amorphous SiO₂": {"at the valence edge, where HSE06 gives that the charge −1": {"HSE06": 3.76, "r²SCAN": 3.65}, "at mid-gap, where HSE06 gives that the charge −1": {"HSE06": 3.76, "r²SCAN": 3.65}, "at the conduction edge, where HSE06 gives that the charge −1": {"HSE06": 3.48, "r²SCAN": 3.44}}}, "reaction_energy_at_mid-gap_eV": {"exchanging atoms with F₂ molecules": {"HSE06": -5.85, "HISS": -6.04, "r²SCAN": -6.02}, "from HF, giving off 1/2 H₂": {"HSE06": -2.94, "HISS": -3.0, "r²SCAN": -3.21}}, "effect on the gap of Si": {"bare, it has a deep level in the gap; with the passivant, it is neutral across the gap": ["HSE06", "HISS", "r²SCAN"]}, "lowest_held_charges_as_the_Fermi_level_rises_through_that_gap": {"bare": {"HSE06": ["+1", "0"], "HISS": ["+1", "0"], "TASK": ["0"], "r²SCAN": ["+1", "0"]}, "passivated": {"HSE06": ["0"], "HISS": ["0"], "r²SCAN": ["0"]}}, "charge_transition_levels_eV": {"bare": {"0/−1": {"HSE06": 2.01, "HISS": 2.4, "TASK": 2.06}}, "passivated": "No deep level was found."}, "agreement_of_the_functionals": {"spread_of_the_binding_energy_at_mid-gap": "0.25 eV, or 4% of HSE06's binding energy", "all_give_the_reaction_with_the_elements_one_sign": true, "all_give_one_effect_on_the_gap": true}, "bare_at_mid-gap_in_HSE06": [{"charge": "+1", "net_spin_moment_mu_B": 0, "atoms": [{"atom": "Si126", "bonds_angstrom": {"O208": 1.567, "O204": 1.585, "O172": 1.592, "O168": 1.815}, "bond_angles_degrees": [102.0, 105.3, 109.4, 112.0, 113.8, 114.4], "iao_charge": 1.84, "iao_charge_in_the_clean_stack": 1.58}], "new_bonds_angstrom": {"Si126–O168": 1.81}, "largest_move_of_a_host_atom_angstrom": {"within 5 Å": 1.83, "beyond": 0.72}, "included_correction_for_periodic_images_eV": 0.11}], "passivated_in_HSE06": [{"charge": "0", "net_spin_moment_mu_B": 0, "atoms": [{"atom": "F232", "bonds_angstrom": {"Si126": 1.569}, "iao_charge": -0.54}, {"atom": "Si126", "bonds_angstrom": {"F232": 1.569, "O208": 1.582, "O172": 1.598, "O204": 1.613}, "bond_angles_degrees": [108.2, 108.3, 109.0, 109.8, 109.9, 111.6], "iao_charge": 1.92, "iao_charge_in_the_clean_stack": 1.58}], "new_bonds_angstrom": {"Si126–F232": 1.57}, "largest_move_of_a_host_atom_angstrom": {"within 5 Å": 0.08, "beyond": 0.02}, "included_correction_for_periodic_images_eV": 0.0, "near_atoms_angstrom": {"F232": [-0.09, 0.73, -0.28], "Si126": [0.09, -0.73, 0.28], "O208": [-1.34, -1.36, 0.5], "O172": [0.84, -0.65, 1.69], "O204": [0.92, -1.62, -0.78], "O194": [0.32, -0.42, -2.98], "Si139": [0.54, -1.86, -2.33], "O164": [1.47, 2.8, 0.95], "Si143": [2.27, -0.74, 2.39], "Si147": [-2.62, -2.31, 0.57], "O210": [-0.86, -2.66, -2.46], "O212": [3.21, 0.48, 1.88], "O218": [-0.74, 2.85, 2.4], "O196": [-2.91, 1.49, 2.12], "O206": [-1.36, 3.27, -1.7], "Si132": [1.0, 0.81, -3.73], "O190": [2.33, 1.25, -2.94], "O199": [3.01, -2.12, 2.02], "O180": [-0.09, 1.99, -3.73]}}], "run_times": ["r²SCAN relaxation in our DFT code, 23 runs (230 to 232 atoms): 48 to 452 s each on 16 vCPUs (AMD EPYC, AMD EPYC 9755, AMD EPYC 9R45, Intel Xeon, Intel Xeon 6975P-C, Intel Xeon Platinum 8259CL).", "search of the defect's forms with the learned potential PET-MAD, 5 runs (230 to 232 atoms): 193 to 413 s each on 16 vCPUs (AMD EPYC, Intel Xeon).", "r²SCAN single point with a search for lower states in our DFT code, 7 runs (230 to 232 atoms): 91 to 881 s each on 16 vCPUs (AMD EPYC, Intel Xeon).", "r²SCAN rough single points on the proposed forms in our DFT code, 9 runs (230 to 232 atoms): 18 to 148 s each on 16 vCPUs (AMD EPYC, Intel Xeon, Intel Xeon 6975P-C, Intel Xeon Platinum 8488C).", "HSE06 relaxation in our DFT code, 3 runs (231 to 232 atoms): 241 to 491 s each on 16 vCPUs (AMD EPYC, Intel Xeon).", "HSE06 single point with a search for lower states in our DFT code (231 atoms): 36 s on one H100.", "HSE06 relaxation in our DFT code, 2 runs (230 atoms): 18 to 32 s each on one H200.", "HSE06 relaxation in our DFT code (230 atoms): 23 s on one H100.", "HSE06 single point with a search for lower states in our DFT code, 3 runs (230 atoms): 27 to 85 s each on one H200.", "HISS single point with a search for lower states in our DFT code, 3 runs (230 atoms): 47 to 67 s each on one H200.", "HISS single point with a search for lower states in our DFT code (231 atoms): 59 s on one H100.", "TASK single point with a search for lower states in our DFT code, 4 runs (230 to 231 atoms): 84 to 429 s each on 16 vCPUs (AMD EPYC).", "relaxations with a learned potential, and not DFT, 4 runs (231 to 232 atoms): 8 to 21 s each on one shared H100.", "HSE06 single point with a search for lower states in our DFT code, 2 runs (231 to 232 atoms): 514 to 951 s each on 32 vCPUs (AMD EPYC, Intel Xeon).", "HISS single point with a search for lower states in our DFT code (231 atoms): 2,180 s on 32 vCPUs (Intel Xeon)."]}